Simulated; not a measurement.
{"formula": "C9H24CoNP2S", "space_group": "P-1", "property": "refractive index and optical absorption", "method": {"name": "r²SCAN+rVV10 by independent particles, moved to HSE06's gap, without excitons, local fields, phonons or spin–orbit coupling", "program": "dft"}, "notes": ["The onsets rest on HSE06's gap, which is too narrow in such crystals, and leave out excitons, which lower a real edge and so take back much of that error, or reverse it. In our two tests, that gap lay 0.3 and 0.4 eV above the measured edge of absorption.", "Coordinates of k are in the reciprocal axes of the conventional cell.", "The remaining notes are on the crystal's structure and ground state.", "In a crystal of molecules, the gap in r²SCAN+rVV10 was typically 35 to 45% narrower than by G₀W₀ in our tests."], "caution": "Some of these results are doubtful; see the notes after them.", "structure": {"cell": {"a": 8.132, "b": 8.436, "c": 11.076, "alpha": 102.88, "beta": 101.53, "gamma": 105.92}, "sites": [["N", "2i", 0.1861, 0.4753, 0.0423], ["H", "2i", 0.0627, 0.9384, 0.8355], ["H", "2i", 0.0719, 0.4878, 0.6133], ["H", "2i", 0.1044, 0.1456, 0.0924], ["H", "2i", 0.0989, 0.8156, 0.945], ["H", "2i", 0.0974, 0.1943, 0.4099], ["H", "2i", 0.1719, 0.7157, 0.6594], ["H", "2i", 0.2029, 0.5981, 0.7726], ["H", "2i", 0.2139, 0.685, 0.4512], ["H", "2i", 0.2428, 0.4107, 0.4854], ["H", "2i", 0.2188, 0.0129, 0.6859], ["H", "2i", 0.2564, 0.2287, 0.6831], ["H", "2i", 0.3055, 0.2672, 0.3766], ["H", "2i", 0.3103, 1.0011, 0.1609], ["H", "2i", 0.326, 0.0886, 0.575], ["H", "2i", 0.3766, 0.8552, 0.433], ["H", "2i", 0.3677, 0.1062, 0.9421], ["H", "2i", 0.3877, 0.3374, 0.2003], ["H", "2i", 0.4083, 0.7568, 0.9801], ["H", "2i", 0.419, 0.0616, 0.3274], ["H", "2i", 0.4327, 0.6786, 0.4671], ["H", "2i", 0.4294, 0.3317, 0.9633], ["H", "2i", 0.4544, 0.4827, 0.8109], ["H", "2i", 0.4559, 0.8861, 0.7807], ["H", "2i", 0.4786, 0.4944, 0.6572], ["Co", "2i", 0.2646, 0.5917, 0.2239], ["C", "2i", 0.0014, 0.8291, 0.8679], ["C", "2i", 0.0964, 0.3905, 0.9389], ["C", "2i", 0.1085, 0.6068, 0.6914], ["C", "2i", 0.1932, 0.3039, 0.3966], ["C", "2i", 0.3116, 0.124, 0.6722], ["C", "2i", 0.3285, 0.7143, 0.4119], ["C", "2i", 0.433, 0.0168, 0.2309], ["C", "2i", 0.4491, 0.4774, 0.2419], ["C", "2i", 0.4729, 0.2197, 0.9429], ["P", "2i", 0.0901, 0.3713, 0.2642], ["P", "2i", 0.4722, 0.8111, 0.2103], ["S", "2i", 0.0415, 0.7273, 0.2027]], "relaxed_in": "r²SCAN+rVV10", "starting_structure": "a measured one from the Crystallography Open Database"}, "values": {"refractive_index_at_long_wavelengths": 1.76, "electronic_permittivity": 3.1, "refractive_index_at_589_nm": 1.8, "refractive_index_at_589_nm_by_polarisation": {"at 28° from a": 1.74, "at 25° from b": 1.75, "at 52° from c": 1.89}, "birefringence_at_long_wavelengths": 0.134, "birefringence_at_589_nm": 0.152, "abbe_number": 30, "onset_of_direct_absorption_at_1_per_μm_eV": 4.31, "onset_above_band_gap_eV": 0.2, "onset_of_direct_absorption_at_10_per_μm_eV": 4.54, "direct_absorption_at_589_nm_per_μm": 0, "efficiency_of_an_ideal_solar_cell_0.5_μm_thick_by_direct_absorption_percent": 0.0}, "ground_state": {"method": "r²SCAN+rVV10", "program": "dft", "energy_above_hull_meV_per_atom": 123, "magnetic_order": "none"}, "notes_on_the_results": {"notes": ["The shift to HSE06's gap, of 1.45 eV, is probably set by d or f levels. It would then be false for the other transitions, and this spectrum far from the real one.", "Every transition is moved up by 1.45 eV, which makes the least direct gap 4.17 eV, as in HSE06. The band gap in HSE06 is 4.11 eV, and without phonons nothing is absorbed between the two.", "The transition across r²SCAN+rVV10's least direct gap, at the zone-boundary point k = (0, 0, 0.5), is forbidden or nearly so: its Kane energy 2|p|²/m is under 0.01 eV. The first transition at that point whose mean Kane energy is 1 eV or more lies 1.37 eV higher.", "Some polarisation reaches 1 per μm at 4.29 eV, and at 4.49 eV all of them do, a spread of 0.20 eV. The first polarisation lies at 40° from c and the last at 26° from b, 87° apart.", "Up to 11 eV, the mean ε₂, smoothed by 0.1 eV, has 5 peaks, of which the lowest in energy and the most prominent are 1.0 at 4.6 eV, 2.1 at 5.6 eV, 4.5 at 6.3 eV and 2.1 at 8.6 eV.", "If this gap lies between the filled and the empty d levels of Co, HSE06 may overstate it, since in pyrite it sets such levels over 1 eV farther apart than GW does (Zhang and Jiang, 2021, Front. Chem. 9, 747972). The onsets would then be too high, and the index too low.", "The remaining notes are on the crystal's structure and ground state.", "Its volume ends 5% smaller than in the measured structure from which it began. The calculation leaves out thermal and zero-point expansion."], "on_the_method": {"known_error": "In our test on pyrite, in which so large a shift was set by d levels, this method put the edge of absorption over 1 eV too high."}}, "run_times": {"this_property": ["HSE06 single point with band energies (76 atoms, 18 k-points, bands at 7 k-points): 52 s on 32 vCPUs (Intel Xeon).", "r²SCAN+rVV10 single point with independent-particle optics (76 atoms, 36 k-points, 281 bands, k·p interpolation between the k-points): 2.0 min on 16 vCPUs (Intel Xeon).", "r²SCAN+rVV10 single point with independent-particle optics (76 atoms, 36 k-points, 1 k-point for the optics, 114 empty bands): 73 s on 16 vCPUs (Intel Xeon).", "Together these used 79 vCPU-minutes."]}}